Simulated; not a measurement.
{"formula": "LiTl2AsBr6", "space_group": "R-3", "property": "spin–orbit splittings at the band edges", "method": {"name": "r²SCAN with spin–orbit coupling", "program": "dft", "known_error": "In our tests on 11 semiconductors with no atom heavier than tellurium, r²SCAN's split-off energies were typically 5% under the measured ones (in Carrier and Wei, arXiv:cond-mat/0403409), while its gaps are usually too narrow, and its spin splittings have had only one test against measurement (Sakano et al., arXiv:1205.3005)."}, "notes": ["The bands, and so the gap, were made self-consistent with spin–orbit coupling, with no atom moved.", "The crystal has an inversion, which with time reversal keeps every level twofold, so no band's spins are split.", "Coordinates of k are in the reciprocal axes of the conventional cell.", "The remaining notes are on the crystal's structure and ground state.", "Without spin–orbit coupling, the gap in r²SCAN+rVV10 of a halide of Tl or Pb is typically about 10% too narrow."], "structure": {"cell": {"a": 7.504, "c": 17.758}, "sites": [["Li", "3a", 0, 0, 0], ["Tl", "6c", 0, 0, 0.2498], ["As", "3b", 0, 0, 0.5], ["Br", "18f", 0.0061, 0.4433, 0.2509]], "relaxed_in": "r²SCAN+rVV10", "starting_structure": "a calculated one from the Alexandria database"}, "values": {"r²SCAN_gap_without_the_coupling_eV": 2.76, "r²SCAN_gap_with_the_coupling_eV": 2.72, "valence_top_at": "near k = (0.1, 0.44, 0.67)", "conduction_bottom_at": "zone-boundary point k = (0.5, 0, 0.5)", "valence_spin_splitting_meV": 0, "valence_spin_splitting_coefficient_α_eV_Å": 0, "conduction_spin_splitting_meV": 0, "conduction_spin_splitting_coefficient_α_eV_Å": 0}, "ground_state": {"method": "r²SCAN+rVV10", "program": "dft", "energy_above_hull_meV_per_atom": 31, "magnetic_order": "none"}, "notes_on_the_results": {"notes": ["Without the coupling, neither edge is a threefold level that lies clear of the other bands, so no split-off energy is given.", "The remaining notes are on the crystal's structure and ground state.", "The crystal's relaxation began in space group R3 with 10 atoms in the primitive cell, and ended within 0.03 Å of the higher symmetry of space group R-3."]}, "run_times": {"this_property": ["r²SCAN single point, 2 runs (10 atoms): 4 s (3×3×3 k-mesh) and 11 s (5×5×5 k-mesh) on 4 vCPUs.", "r²SCAN single point with band energies, 4 runs (10 atoms, 3×3×3 k-mesh): from 8 s (bands at 22 k-points) to 13 s (bands at 15 k-points) on 4 vCPUs (Intel Xeon), summing to 42 s.", "r²SCAN+SOC single point with band energies (10 atoms, 3×3×3 k-mesh, with a search for the band edges over many further k-points): 6 s on 16 vCPUs (AMD EPYC).", "Together these used 5.4 vCPU-minutes."]}}